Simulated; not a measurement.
{"material": "Nb₃Au₂ on H-terminated diamond(001)", "family": "contacts to diamond", "design": {"semiconductor": "diamond", "face": "(001)", "contact": "Nb3Au2", "termination": "H"}, "name": "Nb₃Au₂ on H-terminated diamond(001)", "semiconductor": "diamond", "semiconductor_face": "(001)", "contact": "Nb3Au2", "contact_structure": "relaxed from COD 1510447", "contact_space_group": "I4/mmm", "spin": "none, so any magnetic order is left out", "terminating_element": "H", "segregated_element": null, "method": "Periodic cells of alternating semiconductor and contact, each with two interfaces and its own orientation of the contact, which takes the strain. The learned potential PET-MAD chose each cell's endings and arrangement. Our DFT code then relaxed all but the semiconductor's middle in r²SCAN (PAW, 480 eV). A barrier joins r²SCAN's Fermi level to the bulk's HSE06 band edges through the electrostatic potential in that middle, with spin–orbit coupling in the valence edge. It and the interface energy are means of the cell's two interfaces. The interface energy is against the bulk semiconductor and the strained contact, whose strain energy is the learned potential's, at the chemical potentials given, which are in the middle of any range that is left free, and against the pure element for any added atoms. That with no reservoir has each cell at the potentials that favour it least, of those that the two crystals allow. A relaxation has settled once its forces are under 0.12 eV/Å and the next step promises under 0.03 eV, or once they are under 0.35 eV/Å and two steps have gained under 0.03 eV.", "check_against_measurements": {"summary": "This method failed its comparison with measurements on such contacts. Against published hole barriers of 38 contacts on bare or terminated diamond, it was 0.62 eV off (root mean square), and 0.31 eV too high on average. The difference between two contacts or terminations was 0.66 eV off, which ties with the 0.67 eV of predicting none. Compounds and interface energies are unchecked. That comparison came before terminated faces were made to keep their order, and a rerun of most of those cases was no better. The calculated gap is 5.30 eV, against a measured 5.47 (as quoted by Baumann and Nemanich, Journal of Applied Physics 83, 2072, 1998). So these values are this method's, and aren't known to be a real contact's.", "properties": {}}, "notes": ["with one cell, the barrier is that of the arrangement found, and another search could give a different one", "every interface is clean and at 0 K; the search lets the outer 3 to 4 Å of each crystal mix, which for a reactive metal can take up most or all of the contact, as that may be only 11 Å thick", "the search is short and can miss the lowest arrangement, and the barriers have no image lowering or band bending", "the k-mesh is shifted to leave out the zone's centre, so states at a band's very edge aren't sampled; a negative barrier means that the Fermi level lies in the band, and its size is rough", "VASP supplied the band edges' small steps from the k-mesh to the true extrema, and the spin–orbit shift", "each face has one terminating atom for each of its outer atoms, and the search favoured arrangements that keep that layer on it under the contact"], "caution": "Some of these results are doubtful; see the notes after them.", "electron_barrier_eV": 4.79, "hole_barrier_eV": 0.51, "hse06_band_gap_eV": 5.3, "interface_energy_J_per_m2": 1.52, "interface_energy_with_no_reservoir_J_per_m2": 1.83, "values_are": "means over the cells", "cells_without_a_result": 0, "barrier_standard_error_eV": 0.14, "barrier_standard_error_is": "from the 0.14 eV by which such a contact's cells usually scatter", "chemical_potentials_against_the_elements_eV": {"C": 0.0, "Nb": -0.16, "Au": -0.24}, "cells": [{"contact_face": "(001)", "contact_strains_percent": [4.7, 4.7], "area_angstrom2": 25.4, "formula": "C88H8Au12Nb12", "electron_barrier_eV": 4.79, "hole_barrier_eV": 0.51, "interface_energy_J_per_m2": 1.52, "k_mesh": [6, 6, 1], "largest_force_eV_per_angstrom": 0.24, "relaxation_settled": true, "thickest_mixed_layer_angstrom": 0.0, "contact_atoms": 24, "contact_atoms_over_3.6_angstrom_from_the_semiconductors": 20, "structure_from_the_learned_potential": {"lattice_angstrom": [[5.035, 0.0, 0.0], [0.0, 5.035, 0.0], [-1.179, 0.036, 41.076]], "species": ["Nb", "Nb", "Au", "Au", "Au", "Au", "H", "H", "H", "H", "C", "C", "C", "C", "C", "C", "C", "C", "C", "C", "C", "C", "C", "C", "C", "C", "C", "C", "C", "C", "C", "C", "C", "C", "C", "C", "C", "C", "C", "C", "C", "C", "C", "C", "C", "C", "C", "C", "C", "C", "C", "C", "C", "C", "C", "C", "C", "C", "C", "C", "C", "C", "C", "C", "C", "C", "C", "C", "C", "C", "C", "C", "C", "C", "C", "C", "C", "C", "C", "C", "C", "C", "C", "C", "C", "C", "C", "C", "C", "C", "C", "C", "C", "C", "C", "C", "C", "C", "H", "H", "H", "H", "Au", "Au", "Au", "Au", "Nb", "Nb", "Nb", "Nb", "Nb", "Nb", "Au", "Au", "Au", "Au", "Nb", "Nb", "Nb", "Nb"], "cartesian_positions_angstrom": [[4.992, 1.045, -15.859], [2.466, 3.638, -15.859], [2.484, 1.186, -14.398], [4.978, 3.499, -14.397], [2.452, 3.76, -13.059], [-0.029, 0.925, -13.056], [2.513, 1.291, -10.722], [0.008, 1.283, -10.719], [0.0, 3.741, -10.722], [2.513, 3.767, -10.713], [2.52, 1.713, -9.712], [5.038, 3.318, -9.713], [0.0, 1.709, -9.703], [2.518, 3.322, -9.704], [1.26, 3.68, -8.906], [1.261, 1.354, -8.903], [3.777, 1.348, -8.9], [3.779, 3.68, -8.904], [1.265, 5.035, -8.095], [3.782, -0.003, -8.088], [3.779, 2.514, -7.913], [1.261, 2.517, -7.913], [2.523, -0.002, -7.168], [0.007, -0.007, -7.169], [2.519, 2.515, -7.063], [5.038, 2.518, -7.062], [-0.002, 3.792, -6.221], [2.519, 3.791, -6.227], [2.521, 1.239, -6.228], [5.037, 1.239, -6.23], [3.774, 3.789, -5.337], [3.778, 1.242, -5.337], [1.261, 1.245, -5.341], [1.261, 3.788, -5.338], [3.776, 2.518, -4.453], [1.257, 2.516, -4.452], [3.778, 5.031, -4.442], [1.26, 5.034, -4.444], [2.518, 2.518, -3.561], [2.518, 0.0, -3.561], [0.0, 2.518, -3.561], [0.0, 0.0, -3.561], [2.518, 3.777, -2.67], [2.518, 1.259, -2.67], [0.0, 3.777, -2.67], [0.0, 1.259, -2.67], [3.777, 1.259, -1.78], [3.777, 3.777, -1.78], [1.259, 1.259, -1.78], [1.259, 3.777, -1.78], [3.777, 2.518, -0.89], [3.777, 5.036, -0.89], [1.259, 2.518, -0.89], [1.259, 5.036, -0.89], [0.0, 0.0, 0.0], [0.0, 2.518, 0.0], [2.518, 0.0, 0.0], [2.518, 2.518, 0.0], [0.0, 1.259, 0.89], [0.0, 3.777, 0.89], [2.518, 1.259, 0.89], [2.518, 3.777, 0.89], [1.259, 3.777, 1.78], [1.259, 1.259, 1.78], [3.777, 3.777, 1.78], [3.777, 1.259, 1.78], [1.259, 0.0, 2.67], [1.259, 2.518, 2.67], [3.777, 0.0, 2.67], [3.777, 2.518, 2.67], [2.518, 2.518, 3.561], [2.518, 0.0, 3.561], [5.036, 2.518, 3.561], [5.036, 0.0, 3.561], [5.036, 3.789, 4.446], [2.518, 1.246, 4.449], [-0.0, 1.246, 4.45], [2.514, 3.79, 4.453], [1.253, 3.788, 5.34], [3.776, 1.244, 5.341], [3.779, 3.793, 5.338], [1.26, 1.245, 5.342], [3.776, 2.517, 6.176], [1.256, 2.516, 6.178], [3.777, 0.003, 6.283], [1.256, -0.001, 6.283], [5.035, 2.521, 7.031], [2.515, 2.516, 7.031], [2.516, 5.038, 7.206], [5.034, 0.0, 7.211], [-0.005, 1.355, 8.022], [2.514, 1.35, 8.021], [5.037, 3.684, 8.023], [2.516, 3.687, 8.022], [3.779, 3.325, 8.827], [1.255, 1.716, 8.824], [1.257, 3.326, 8.836], [3.772, 1.712, 8.835], [3.779, 3.762, 9.84], [1.248, 1.283, 9.838], [1.265, 3.743, 9.848], [3.78, 1.294, 9.846], [1.263, 0.915, 12.166], [3.792, 3.796, 12.17], [1.277, 3.496, 13.508], [3.787, 1.215, 13.51], [3.792, 3.663, 14.97], [1.27, 1.054, 14.971], [3.794, 1.114, 16.42], [1.277, 3.62, 16.42], [1.284, 1.111, 17.881], [3.801, 3.626, 17.882], [3.804, 1.108, 19.356], [1.286, 3.627, 19.356], [1.289, 1.108, 20.827], [3.806, 3.626, 20.827], [3.805, 1.112, 22.303], [1.287, 3.627, 22.303], [1.289, 1.122, 23.768], [3.806, 3.632, 23.768]]}, "structure_relaxed_in_r2scan": {"lattice_angstrom": [[5.035, 0.0, 0.0], [0.0, 5.035, 0.0], [-1.179, 0.007, 41.132]], "species": ["Nb", "Nb", "Au", "Au", "Au", "Au", "H", "H", "H", "H", "C", "C", "C", "C", "C", "C", "C", "C", "C", "C", "C", "C", "C", "C", "C", "C", "C", "C", "C", "C", "C", "C", "C", "C", "C", "C", "C", "C", "C", "C", "C", "C", "C", "C", "C", "C", "C", "C", "C", "C", "C", "C", "C", "C", "C", "C", "C", "C", "C", "C", "C", "C", "C", "C", "C", "C", "C", "C", "C", "C", "C", "C", "C", "C", "C", "C", "C", "C", "C", "C", "C", "C", "C", "C", "C", "C", "C", "C", "C", "C", "C", "C", "C", "C", "C", "C", "C", "C", "H", "H", "H", "H", "Au", "Au", "Au", "Au", "Nb", "Nb", "Nb", "Nb", "Nb", "Nb", "Au", "Au", "Au", "Au", "Nb", "Nb", "Nb", "Nb"], "cartesian_positions_angstrom": [[4.988, 1.063, -15.869], [2.459, 3.675, -15.869], [2.477, 1.204, -14.386], [4.971, 3.536, -14.386], [2.45, 3.744, -13.07], [-0.037, 0.997, -13.068], [2.511, 1.283, -10.732], [-0.007, 1.278, -10.734], [-0.008, 3.746, -10.735], [2.513, 3.76, -10.731], [2.516, 1.706, -9.722], [5.031, 3.326, -9.724], [-0.006, 1.706, -9.716], [2.514, 3.327, -9.715], [1.254, 3.687, -8.915], [1.257, 1.349, -8.913], [3.772, 1.344, -8.912], [3.774, 3.685, -8.911], [1.259, 5.036, -8.107], [3.774, -0.002, -8.103], [3.771, 2.513, -7.919], [1.257, 2.519, -7.919], [2.516, -0.002, -7.175], [0.001, -0.004, -7.179], [2.514, 2.521, -7.066], [5.032, 2.517, -7.071], [0.0, 3.788, -6.231], [2.52, 3.792, -6.225], [2.519, 1.246, -6.232], [5.038, 1.244, -6.232], [3.78, 3.792, -5.34], [3.778, 1.244, -5.34], [1.261, 1.244, -5.341], [1.258, 3.792, -5.341], [3.776, 2.519, -4.455], [1.258, 2.518, -4.455], [3.776, 5.035, -4.445], [1.259, 5.036, -4.446], [2.518, 2.518, -3.561], [2.518, 0.0, -3.561], [0.0, 2.518, -3.561], [0.0, 0.0, -3.561], [2.518, 3.777, -2.67], [2.518, 1.259, -2.67], [0.0, 3.777, -2.67], [0.0, 1.259, -2.67], [3.777, 1.259, -1.78], [3.777, 3.777, -1.78], [1.259, 1.259, -1.78], [1.259, 3.777, -1.78], [3.777, 2.518, -0.89], [3.777, 5.036, -0.89], [1.259, 2.518, -0.89], [1.259, 5.036, -0.89], [0.0, 0.0, 0.0], [0.0, 2.518, 0.0], [2.518, 0.0, 0.0], [2.518, 2.518, 0.0], [0.0, 1.259, 0.89], [0.0, 3.777, 0.89], [2.518, 1.259, 0.89], [2.518, 3.777, 0.89], [1.259, 3.777, 1.78], [1.259, 1.259, 1.78], [3.777, 3.777, 1.78], [3.777, 1.259, 1.78], [1.259, 0.0, 2.67], [1.259, 2.518, 2.67], [3.777, 0.0, 2.67], [3.777, 2.518, 2.67], [2.518, 2.518, 3.561], [2.518, 0.0, 3.561], [5.036, 2.518, 3.561], [5.036, 0.0, 3.561], [5.032, 3.789, 4.448], [2.517, 1.245, 4.453], [-0.0, 1.246, 4.447], [2.518, 3.79, 4.45], [1.256, 3.796, 5.337], [3.779, 1.241, 5.338], [3.776, 3.788, 5.34], [1.255, 1.25, 5.34], [3.778, 2.514, 6.176], [1.259, 2.525, 6.176], [3.777, -0.002, 6.286], [1.254, 0.004, 6.285], [5.036, 2.514, 7.029], [2.519, 2.515, 7.029], [2.515, 5.034, 7.208], [5.033, -0.006, 7.216], [-0.002, 1.344, 8.023], [2.514, 1.344, 8.022], [5.033, 3.682, 8.022], [2.514, 3.688, 8.024], [3.774, 3.322, 8.823], [1.257, 1.707, 8.824], [1.255, 3.328, 8.833], [3.773, 1.702, 8.828], [3.772, 3.762, 9.836], [1.256, 1.274, 9.84], [1.268, 3.748, 9.844], [3.779, 1.282, 9.839], [1.27, 0.978, 12.16], [3.8, 3.764, 12.162], [1.281, 3.52, 13.477], [3.79, 1.221, 13.476], [3.797, 3.685, 14.959], [1.276, 1.056, 14.959], [3.798, 1.118, 16.424], [1.281, 3.625, 16.424], [1.283, 1.123, 17.931], [3.801, 3.622, 17.932], [3.802, 1.108, 19.384], [1.284, 3.637, 19.384], [1.284, 1.112, 20.839], [3.803, 3.634, 20.839], [3.801, 1.121, 22.292], [1.286, 3.625, 22.292], [1.286, 1.121, 23.799], [3.803, 3.629, 23.799]]}}], "notes_on_the_results": {"notes": ["at hole barriers under 0.59 eV the Fermi level is inside r²SCAN's own valence band, whose holes may hold the barrier up", "the search could add or remove atoms at the chemical potentials given, as if from a reservoir, and the interface energy includes what that gained; had the two crystals been their only source, with pure elements left over, the same cells would give 1.83 J/m², or less if those elements reacted in turn"]}, "run_times": ["structure search with the learned potential PET-MAD (120 atoms): 968 s on 16 vCPUs (AMD EPYC).", "r²SCAN relaxation in our DFT code (120 atoms): 180 s on 16 vCPUs (Intel Xeon).", "r²SCAN single point in our DFT code (120 atoms): 386 s on 16 vCPUs (Intel Xeon)."]}